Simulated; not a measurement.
{"formula": "RbGaMo2O8", "space_group": "P-3m1", "property": "relaxed structure and formation energy", "method": {"name": "r²SCAN", "program": "dft", "known_error": "On oxides and halides in our tests, it missed measured formation enthalpies by 0.07 eV per atom and volumes by 1% on average. Its competing phases and elements may have used any of our builds. Put on one zero, their energies agreed within 0.13 meV per atom in nine of ten, but about one magnetic run in fifty ended in another state."}, "notes": ["A learned potential took the relaxation's first steps, and DFT finished it. No distortion of lower symmetry was looked for, except any that an order of spins or orbitals brings, so the crystal may be unstable against one.", "The hull is built from a list of measured and predicted phases of these elements, in the same method. Most of those were relaxed by a learned potential and then loosely by DFT, which in a few left the potential's cell as it was.", "In our tests the cohesive energies of 22 transition metals missed by 0.4 eV per atom on average, and a compound carries its elements' errors in proportion.", "A label such as O1 counts that element's sites, in the structure's order.", "The formation energy is relative to bcc Rb, α-Ga, bcc Mo and O₂ molecules.", "In a wide-gap oxide of Ti, V, Nb, Ta, Mo or W, the gap in r²SCAN is typically 0 to 15% below the measured edge of absorption, by our tests."], "structure": {"cell": {"a": 5.65, "c": 7.484}, "sites": [["Rb", "1a", 0, 0, 0], ["Ga", "1b", 0, 0, 0.5], ["Mo", "2d", "1/3", "2/3", 0.2721], ["O", "2d", "1/3", "2/3", 0.0422], ["O", "6i", 0.1605, 0.8395, 0.345]], "relaxed_in": "r²SCAN", "before_relaxation": {"source": "a calculated one from the Open Quantum Materials Database", "space_group": "P-3m1", "cell": {"a": 5.646, "c": 7.415}, "sites": [["Rb", "1a", 0, 0, 0], ["Ga", "1b", 0, 0, 0.5], ["Mo", "2d", "1/3", "2/3", 0.2642], ["O", "2d", "1/3", "2/3", 0.0288], ["O", "6i", 0.1596, 0.8404, 0.3407]]}}, "values": {"formation_energy_eV_per_atom": -2.169, "energy_above_hull_meV_per_atom": 0, "cohesive_energy_eV_per_atom": 5.3, "band_gap_eV": 4.48, "gap_is_direct": false, "least_direct_gap_eV": 4.51, "density_g_per_cm3": 3.81, "volume_Å3_per_atom": 17.25, "magnetic_order": "none", "dimensions_of_bonding": 3, "is_polar": false, "nearest_neighbours_Å": {"Mo–O": 1.72, "Ga–O": 1.95, "Rb–O": 3.02}, "neighbours": {"Rb": "12 O (6 at 3.02 and 6 at 3.28 Å)", "Ga": "6 O at 1.95 Å [GaO₆ octahedron]", "Mo": "4 O (1 at 1.72 and 3 at 1.78 Å) [MoO₄ tetrahedron]", "O1": "1 Mo at 1.72 Å and 3 Rb at 3.28 Å", "O2": "1 Mo at 1.78 Å, 1 Ga at 1.95 Å (Mo–O–Ga 161°) and 1 Rb at 3.02 Å"}, "shortest_distances_of_other_pairs_Å": {"Ga–Mo": 3.68, "Rb–Ga": 3.74, "Rb–Mo": 3.85}, "lowest_mixture_of_other_formulas": [{"formula": "Rb2Mo3O10", "space_group": "C2/c", "share_of_atoms": 0.625, "formation_energy_eV_per_atom": -2.211, "structure_is_from": "the Materials Project"}, {"formula": "Ga2Mo3O12", "space_group": "Pbcn", "share_of_atoms": 0.236, "formation_energy_eV_per_atom": -2.079, "structure_is_by_analogy": true}, {"formula": "Ga2O3", "space_group": "C2/m", "share_of_atoms": 0.139, "formation_energy_eV_per_atom": -2.087, "structure_is_from": "the Materials Project"}], "energy_above_that_mixture_meV_per_atom": -7}, "notes_on_the_results": {"notes": ["Through its 6 O, Ga shares corners with 6 Mo. Through its 4 O, Mo shares corners with 3 Ga. That count leaves out Rb.", "Another structure of this formula, one from Alexandria in space group P-3, lies 3 meV per atom below the crystal, which counts as a tie, and its volume is about 4% smaller.", "No moments survive from a start with parallel spins.", "The band gap is indirect, from Γ to M. The least direct gap lies at M."]}, "run_times": {"relaxation_and_ground_state": ["The learned potential PET-MAD, first guess at the structure, which DFT may not use (12 atoms): 16 s on 4 vCPUs (AMD EPYC).", "r²SCAN single point, 2 runs (12 atoms): 11 s (48 k-points, spin-polarised) and 14 s (240 k-points) on 4 vCPUs (Intel Xeon).", "r²SCAN relaxation (12 atoms, 48 k-points, 5 steps): 12 s on 4 vCPUs (Intel Xeon).", "r²SCAN single point with band energies, 2 runs (12 atoms, 48 k-points): 13 s (bands at 38 k-points) and 20 s (bands at 20 k-points) on 4 vCPUs (Intel Xeon).", "Together these used 5.7 vCPU-minutes."]}}